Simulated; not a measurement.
{"step": "Ta(NH3)Br4* → TaBr4* + NH3*", "face": "ε-TaN(10-11)", "about": "Part of a network of reactions for the thermal atomic layer deposition of TaN on itself. The slab was cut from the crystal at rev-vdW-DF2's lattice (a = 5.210, c = 2.913 Å), and is 9.2 Å thick, with its lowest 58% of atoms held and N outermost. In rev-vdW-DF2 it had the lowest surface energy of 12 endings with the film's own formula, of 4 low-index faces that aren't polar, each in its smallest cell. In rev-vdW-DF2's tests of this slab with Cl, CO and an adatom, a finer k-mesh than the energies' moved an energy of adsorption by up to 0.02 eV (0.7%), a wider cell (where the site was the same) by 0.006 eV (0.3%), and more held layers by 0.03 eV (1.1%), where the percentages are of those energies' mean size. Vibrations are taken on a rigid slab, so by the reduced mass the stretch of a bond to one of its N, other than H's, can be a quarter or more too low. The film is taken to be this form of the crystal, though it may grow in another, or be amorphous.", "method": "Plane-wave PAW DFT in our DFT code. rev-vdW-DF2 made the structures and vibrations, from starts that learned potentials proposed, and r²SCAN+rVV10, optB88-vdW and RPBE are single points on those structures. optB88-vdW is close kin to rev-vdW-DF2, so their agreement shows little, and RPBE has no dispersion, so it binds large fragments too weakly. A star marks what is adsorbed. Each fragment is alone in its cell on a clean face, where a film that grows is crowded and rough. Energies are electronic, with no zero-point energy unless they say so. The slab is Ta48N48, with its lowest 56 atoms held, in a cell of 1.12 nm² by 27.5 Å, with a dipole correction. Its k-mesh is 2×2 shifted for structures and 3×3 shifted for energies, which are extrapolated from a Gaussian smearing of 0.2 eV. Each energy had a search for lower electronic states. rev-vdW-DF2's also tested for a magnet, and the other methods have spin only where it found one. Wavenumbers are with the slab held still, so by the reduced mass the stretch of a bond to one of its atoms is too low, by up to about half where that atom is much the lighter. Reactants and products are each at their lowest found, and apart, from runs that aren't among those timed here. Atoms count as bonded within 1.22 times the sum of their covalent radii plus 0.1 Å, and hollows of different stacking aren't told apart.", "search": "The learned potential PET-MAD began 36 scans and 80 guesses with the bonds half made, and refined the lowest, which it also tried at 24 other places. Another learned potential climbed from 32 copies of the lowest tops. DFT tried 3 of the lowest paths, and a lower one may exist. Moves between sites and conformers are taken to be faster than the step. One calculator jumped between all these structures, which is the likely cause of any warning on its trajectory's energy.", "known_errors": ["Against 15 barriers of small molecules on Ru, Rh, Ir and NiAl, derived from measurements (three are those of functionals that match molecular beams, one of them RPBE), the mean absolute error was 0.41 eV (46% of the mean size) in rev-vdW-DF2, 0.50 (55%) in r²SCAN+rVV10, 0.35 (39%) in optB88-vdW and 0.16 (18%) in RPBE. On average rev-vdW-DF2 put the 7 from the gas 0.56 eV (77%) too low, the 5 splittings on the surface 0.29 eV (31%) too low and the 3 recombinations 0.28 eV (22%) too high. In rev-vdW-DF2, 29 differences between them of over 0.2 eV (0.87 on average) were 58% off, and 86% had the right sign. So rev-vdW-DF2 missed our pass mark (0.2 eV and 25%, with differences under 50% off and 85% right in sign). RPBE met it. Trends between faces are barely tested. No measured case had a halogen, a precursor or a large ligand, or was on Mo or a silicide.", "In all 26 whole reactions that were checked against tabulated enthalpies (of metal halides, carbonyls and RuO₄), all four methods put the way from the gaseous precursor to the film too far uphill, by a mean 1.6 to 1.9 eV a molecule (47% to 57% of the mean size). Their spread doesn't show this error, and how it's shared among the steps is unknown.", "A random 162 steps were searched again on PET-MAD alone, about three times as hard and from another seed. In rev-vdW-DF2 its top was over 0.1 eV lower (about 14% of a typical barrier) in 24, and that much higher in 11. Only 10 of the lower ones were converged saddles that lead to the products, and those were at most 0.5 eV lower.", "As a test of the program alone, VASP made r²SCAN+rVV10 single points on the same structures for 1099 steps of smaller fragments without spin. Its barriers differed from our DFT code's by a mean 0.004 eV (0.6% of their mean size), and by at most 0.03."], "outcome": "The top is a saddle that was converged on DFT's forces, with a negative curvature along its mode. DFT relaxations from its two sides gave the structures before and after it. Those could stop at 0.05 eV/Å, so either may be a shelf and no true minimum.", "top_above_the_reactants_eV": {"rev-vdW-DF2": 1.24, "r²SCAN+rVV10": 1.38, "optB88-vdW": 1.25, "RPBE": 1.14, "range": "0.24 eV, 19% of their mean size (0.14 eV without RPBE)"}, "reaction_energy_eV": {"rev-vdW-DF2": -0.99, "r²SCAN+rVV10": -1.01, "optB88-vdW": -0.94, "RPBE": -0.91, "range": "0.10 eV, 10% of their mean size (0.07 eV without RPBE)", "signs": "agree"}, "rates": {"about": "By transition-state theory, at kT/h over the highest in free energy of the top and the two sides, with no tunnelling, diffusion or count of equivalent paths. Where two fragments meet, a constant is per site, and is to be multiplied by both coverages. The adsorbate's atoms vibrate harmonically on a rigid slab, with imaginary modes and those under 50 cm⁻¹ raised to that, which understates the entropy of what is loosely bound.", "°C": [200, 300, 400], "forward": {"rev-vdW-DF2_zero_point_change_to_the_top_eV": -0.08, "rev-vdW-DF2_prefactor_over_the_top_at_300_°C_per_s": "9.6e+12", "log10_rate_constant_per_s": {"rev-vdW-DF2": [0.6, 2.8, 4.4], "r²SCAN+rVV10": [-0.9, 1.6, 3.3], "optB88-vdW": [0.4, 2.7, 4.3], "RPBE": [1.6, 3.7, 5.1], "range": [2.5, 2.1, 1.8], "range_without_RPBE": [1.5, 1.2, 1.1]}}, "backward": {"rev-vdW-DF2_zero_point_change_to_the_top_eV": -0.06, "rev-vdW-DF2_prefactor_over_the_top_at_300_°C_per_s": "3.4e+12", "log10_rate_constant_per_s": {"rev-vdW-DF2": [-10.6, -6.5, -3.6], "r²SCAN+rVV10": [-12.3, -7.9, -4.8], "optB88-vdW": [-10.2, -6.2, -3.4], "RPBE": [-8.7, -5.0, -2.3], "range": [3.6, 2.9, 2.5], "range_without_RPBE": [2.1, 1.7, 1.4]}}}, "in_rev-vdW-DF2": {"apart": {"Ta(NH3)Br4*": "Ta to 1 N and 2 Ta; Br to 2 Ta; Br to 1 Ta (×2)", "TaBr4*": "Ta to 2 N and 4 Ta; Br to 2 Ta; Br to 1 Ta (×2)", "NH3*": "N to 1 Ta"}, "along_the_path": {"before": {"eV_against_the_top_on_the_structures_mesh": -0.8, "parting_Ta1–N6_Å": 2.26, "bonded": "Ta to 1 N and 3 Ta; Br to 1 Ta (×3)"}, "top": {"eV_against_the_top_on_the_structures_mesh": 0.0, "parting_Ta1–N6_Å": 2.89, "bonded": "Ta to 1 N and 3 Ta; Br to 1 Ta (×3)"}, "after": {"eV_against_the_top_on_the_structures_mesh": -1.75, "parting_Ta1–N6_Å": 4.68, "bonded": "Ta to 1 N and 4 Ta; Br to 1 Ta (×3); N to 1 Ta"}}, "at_the_top": {"bonds_to_the_slab_Å": {"Ta1–N(s)": [2.09], "Ta1–Ta(s)": [2.97, 2.99, 3.46], "Br2–Ta(s)": [2.69], "Br4–Ta(s)": [2.61], "Br5–Ta(s)": [2.6]}, "own_bonds_Å": {"Ta1–Br2": 2.63, "Ta1–Br3": 2.57, "Ta1–Br4": 2.74, "Ta1–Br5": 2.76, "N6–H7": 1.01, "N6–H8": 1.02, "N6–H9": 1.01}, "bader_charge_e": -0.51, "bader_charges_e": {"Ta1": 1.53, "Br2": -0.5, "Br3": -0.55, "Br4": -0.54, "Br5": -0.52, "N6": -1.21, "H7": 0.41, "H8": 0.44, "H9": 0.41}, "work_function_eV": {"clean": 4.28, "with_it": 4.93}, "d_band_centre_of_the_bonded_atoms_when_clean_eV": 0.9, "largest_move_of_a_slab_atom_Å": 0.23, "wavenumbers_cm-1": "534i 36 43 51 64 84 93 100 108 118 127 142 148 175 176 178 190 211 234 250 532 675 1462 1505 3278 3541 3620", "structure_Å": "Ta1 0.00 0.00 1.55; Br2 -2.59 0.03 1.98; Br3 0.45 -0.09 4.07; Br4 -0.46 2.63 2.13; Br5 -0.60 -2.65 2.01; N6 2.81 0.57 1.91; H7 2.82 1.36 2.54; H8 2.58 0.70 0.92; H9 2.82 -0.35 2.33; Ta(s) 0.75 0.53 -1.28; Ta(s) -2.62 0.45 -0.68; Ta(s) -0.50 -2.10 -0.53; N(s) 1.17 -1.01 0.14; Ta(s) -0.44 3.04 -0.45"}}, "run_times": ["a search for a fragment's poses with the learned potential PET-MAD (105 atoms): 700 s on 16 vCPUs (AMD EPYC).", "a search for a step's saddles with the learned potential PET-MAD (105 atoms): 3,679 s on 16 vCPUs (AMD EPYC).", "rev-vdW-DF2 search for a saddle and its ends in our DFT code, with the learned potential PET-MAD choosing the steps, 3 runs (105 atoms): 1,222 to 4,800 s each on 16 vCPUs (AMD EPYC, Intel Xeon).", "rev-vdW-DF2 relaxation of a slab in our DFT code (96 atoms): 72 s on 16 vCPUs (AMD EPYC).", "rev-vdW-DF2 single point on a slab in our DFT code, with a search for lower electronic states, 3 runs (96 to 105 atoms): 88 to 1,427 s each on 16 vCPUs (AMD EPYC, Intel Xeon).", "r²SCAN+rVV10 single point on a slab in our DFT code, with a search for lower electronic states, 2 runs (96 to 105 atoms): 280 to 287 s each on 16 vCPUs (AMD EPYC).", "optB88-vdW single point on a slab in our DFT code, with a search for lower electronic states, 2 runs (96 to 105 atoms): 127 to 164 s each on 16 vCPUs (AMD EPYC, Intel Xeon).", "RPBE single point on a slab in our DFT code, with a search for lower electronic states, 2 runs (96 to 105 atoms): 103 to 151 s each on 16 vCPUs (Intel Xeon).", "searches for saddles and their ends with a learned potential, and not DFT (105 atoms): 35 s on one shared H100.", "rev-vdW-DF2 relaxation of a held top in our DFT code, with the learned potential PET-MAD choosing the steps (105 atoms): 128 s on 16 vCPUs (AMD EPYC).", "rev-vdW-DF2 force constants of an adsorbate by finite differences in our DFT code, 2 runs (105 atoms): 597 to 950 s each on 16 vCPUs (AMD EPYC)."]}